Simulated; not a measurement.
{"formula": "Ti4VGe3", "space_group": "I4/mcm", "property": "altermagnetism and spin splitting", "method": {"name": "r²SCAN", "program": "dft", "known_error": "Its classing of a given order agreed with a second analysis for all 137 antiferromagnets in our tests, so it is as sure as the calculated order and structure."}, "caution": "The crystal's structure or ground state is in some doubt; see the notes after the results.", "structure": {"cell": {"a": 9.916, "c": 5.014}, "sites": [["Ti", "16k", 0.0802, 0.222, 0], ["V", "4b", 0, 0.5, 0.25], ["Ge", "4a", 0, 0, 0.25], ["Ge", "8h", 0.1584, 0.6584, 0]], "relaxed_in": "r²SCAN", "starting_structure": "a calculated one from the Alexandria database"}, "values": {"is_altermagnet": false, "largest_spin_moment_within_a_sphere_μB": 0.9}, "ground_state": {"method": "r²SCAN", "program": "dft", "energy_above_hull_meV_per_atom": 20, "magnetic_order": "antiferromagnetic"}, "notes_on_the_results": {"notes": ["In the calculated order, spins are opposed in all of the V–V pairs at 2.51 Å. The real crystal's pattern can be another.", "It isn't an altermagnet, since a translation takes one spin's atoms to the other's, which makes the two spins' bands the same at every k-point. None of the orders that were searched is one.", "The remaining notes are on the crystal's structure and ground state.", "Only some starts reach its moments, and DFT often gives such a metal moments that the real one lacks, so this one's may not be real."]}}